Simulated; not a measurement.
{"formula": "Pd13Ag3", "space_group": "Amm2", "property": "magnetic ground state among collinear orders", "method": {"name": "r²SCAN", "program": "dft", "known_error": "On metals with no moment on V to Ni or in an f shell in our tests, it told rightly whether a magnet has a net moment or is an antiferromagnet in 4 of 7, gave moments to 7 of 18 that have no magnetic order, and made weak magnets' moments several times too large. Its competing phases and elements may have used any of our builds. Put on one zero, their energies agreed within 0.13 meV per atom in nine of ten, but about one magnetic run in fifty ended in another state."}, "notes": ["The moments are spins alone, and a site's is that within a sphere whose radius is about 0.4 of its atom's shortest bond.", "A label such as Pd1 counts that element's sites, in the structure's order."], "caution": "Some of these results are doubtful; see the notes after them.", "values": {"magnetic_order": "ferromagnetic", "kind_of_order_is_decided_in_this_method": true, "net_moment_μB_per_formula_unit": 3.46, "magnetisation_T": 0.16, "site_moments_μB": {"Pd1": 0.27, "Pd2": 0.29, "Pd3": 0.32, "Pd4": 0.28, "Pd5": 0.29, "Pd6": 0.25, "Pd7": 0.28}, "spin_polarisation_at_fermi_level_percent": -47, "list_of_orders": [{"order": "parallel spins", "energy_meV_per_magnetic_atom": 0}, {"order": "no moments", "energy_meV_per_magnetic_atom": 4.7}]}, "structure": {"cell": {"a": 7.871, "b": 7.919, "c": 7.876}, "sites": [["Pd", "2a", 0, 0, -0.0006], ["Pd", "2a", 0, 0, 0.4962], ["Pd", "2b", 0.5, 0, 0], ["Pd", "4c", 0.2495, 0, 0.2486], ["Pd", "4d", 0, 0.2462, 0.2486], ["Pd", "4e", 0.5, 0.246, 0.2484], ["Pd", "8f", 0.2484, 0.2476, 0.9983], ["Ag", "2b", 0.5, 0, 0.499], ["Ag", "4c", 0.249, 0, 0.7479]], "relaxed_in": "r²SCAN", "starting_structure": "a calculated one from the Alexandria database"}, "ground_state": {"method": "r²SCAN", "program": "dft", "energy_above_hull_meV_per_atom": 15}, "notes_on_the_results": {"notes": ["By their coarse meshes of k-points, the list's energies can be several meV off.", "The polarisation is averaged over about 0.1 eV, and is negative since it favours the minority spin.", "DFT often gives a metal weak moments that the real one lacks, so this one's may not be real.", "This is the lowest state found from ten collinear starts. The list's distances and energies, per Pd, are from rougher runs with fewer k-points, on the structure relaxed from parallel spins. With the full k-points, and relaxed only where that promised a gain, the best other state lies 4.5 meV per Pd higher."]}}